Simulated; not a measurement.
{"material": "amorphous As₄₃S₅₇", "nominal_atomic_percent": {"As": 43.0, "S": 57.0}, "how_its_cells_were_made": "A learned potential (a NEP) cooled 6 melts of about 100 atoms (starting temperature 1200 K) at 0.7 K/ps, under 0.3 GPa, and another, PET-MAD, annealed them. VASP, in r²SCAN+rVV10 without spin, then relaxed each glass's atoms and volume at 0 K. The melts were cooled under a load, which was chosen to bring six trial glasses near their measured densities. So fast a quench leaves more disorder than a real glass has, and the composition may really crystallise or unmix.", "cell": "Number 6 of 6. One cell's values scatter about the glass's.", "atoms_in_the_cell": {"As": 44, "S": 58}, "structure": {"method": "A learned potential's quench, last relaxed in r²SCAN+rVV10 by our DFT code.", "cubic_cell_side_angstrom": 14.046, "positions_angstrom": {"As": [[13.62, 12.06, 7.76], [9.08, 11.33, 7.19], [3.17, 11.17, 10.83], [9.54, 11.89, 11.52], [5.86, 2.28, 6.38], [3.58, 6.39, 1.03], [2.11, 1.4, 12.57], [6.59, 3.28, 3.01], [5.78, 2.76, 10.6], [9.39, 3.32, 12.96], [3.49, 12.97, 0.25], [5.59, 9.95, 2.48], [5.92, 13.15, 0.76], [0.07, 13.93, 12.7], [11.05, 12.78, 0.67], [12.55, 3.89, 5.06], [11.78, 12.41, 5.24], [11.24, 7.34, 8.03], [7.08, 3.24, 13.79], [6.0, 10.31, 9.48], [12.85, 11.99, 10.16], [13.38, 3.01, 13.93], [1.7, 8.04, 12.72], [3.92, 7.73, 8.27], [1.35, 8.85, 6.61], [2.62, 4.69, 4.01], [10.5, 4.75, 0.66], [7.99, 6.44, 12.7], [1.34, 9.5, 1.48], [10.59, 8.38, 11.45], [9.2, 4.48, 5.15], [11.91, 9.47, 1.42], [13.99, 8.44, 3.8], [5.35, 6.87, 3.66], [0.93, 5.18, 8.3], [4.55, 5.28, 8.33], [7.05, 9.35, 5.59], [4.45, 11.84, 3.64], [11.94, 4.08, 9.71], [9.18, 5.89, 8.42], [3.85, 5.81, 10.67], [5.9, 14.02, 8.46], [0.91, 2.43, 2.5], [11.68, 1.74, 2.45]], "S": [[0.04, 7.21, 5.7], [12.07, 10.7, 6.78], [9.62, 6.76, 0.25], [4.07, 11.25, 8.7], [11.88, 9.13, 3.72], [4.8, 4.94, 4.78], [2.81, 4.08, 7.62], [1.53, 9.71, 10.06], [8.31, 8.3, 11.49], [1.15, 3.41, 12.67], [7.81, 2.03, 1.5], [12.4, 1.38, 12.67], [10.4, 4.0, 8.0], [10.9, 13.11, 10.11], [3.2, 7.46, 3.0], [6.49, 1.53, 12.39], [7.33, 1.96, 4.69], [5.77, 13.48, 2.95], [2.25, 2.44, 4.38], [12.66, 13.87, 6.82], [1.05, 10.18, 4.82], [10.21, 10.94, 1.69], [0.23, 9.4, 11.63], [11.14, 2.12, 4.62], [5.82, 6.3, 1.5], [13.63, 0.6, 2.78], [6.09, 8.22, 8.49], [4.25, 3.9, 11.84], [11.1, 5.65, 4.71], [9.29, 13.24, 13.33], [2.99, 1.1, 0.63], [8.09, 6.0, 6.44], [10.98, 10.39, 12.41], [7.59, 10.13, 3.53], [3.03, 4.32, 1.78], [6.32, 10.93, 0.61], [1.63, 5.9, 10.36], [9.07, 4.9, 11.42], [9.2, 9.23, 6.27], [13.51, 4.21, 3.03], [12.31, 4.9, 13.26], [2.71, 12.13, 2.2], [3.5, 8.22, 6.11], [4.9, 9.83, 11.44], [0.47, 7.57, 0.52], [8.05, 5.08, 3.28], [4.82, 0.24, 6.48], [0.3, 13.68, 10.46], [9.54, 12.64, 5.4], [12.44, 6.3, 9.69], [6.81, 11.37, 6.68], [4.43, 1.14, 9.8], [10.31, 13.97, 2.46], [2.81, 9.73, 13.77], [7.41, 1.62, 7.91], [13.83, 3.26, 8.71], [10.82, 9.16, 9.35], [13.62, 10.95, 1.16]]}}, "density": {"method": "The volume that VASP's r²SCAN+rVV10 gave after the learned potential's quench.", "known_error": "It was about 4% under the measured density in 32 chalcogenide glasses and films.", "g_per_cm3": 3.09}, "thermal_conductivity": {"method": "Calculated by the harmonic theory of Allen and Feldman, in r²SCAN+rVV10 without spin, by our plane-wave PAW DFT code. That relaxed the cell's atoms again at its volume, to 0.003 eV/Å, and found its force constants by perturbation theory, at 300 eV and Γ. They were interpolated to 4×4×4 wavevectors, with the long-ranged forces of the Born charges. A mode's diffusivity sums its couplings to the others by the heat flux, and we gave that sum's delta function a Gaussian's standard deviation of 0.55 meV, which is four spacings of the lower half of the modes. The modes have Bose–Einstein statistics, and the structure is frozen at every temperature. Anharmonicity, the long free paths of sound waves, any electrons' heat and a film's interfaces are left out.", "known_error": "It usually reads low, and it failed its check on changes. For about 35 chalcogenide glasses and films at room temperature, it gave a median of about 0.75 of the measured value, and 0.6 to 1.15 for eight in ten. Most bulk selenides read about 0.7, as did Ge₂Sb₂Te₅, the best-measured film, while one laboratory's films and two Te-rich glasses mostly read high. It followed the changes among bulk Ge–Ga–Se glasses, but among like tellurides it did worse than assuming none. Other temperatures are unchecked, and many such glasses soften or crystallise below 600 K.", "at_300_k_w_per_m_k": 0.178, "along_x_y_and_z_at_300_k_w_per_m_k": [0.172, 0.145, 0.217], "by_temperature_w_per_m_k": {"100 K": 0.141, "150 K": 0.159, "200 K": 0.169, "250 K": 0.175, "300 K": 0.178, "400 K": 0.182, "500 K": 0.184, "600 K": 0.185}}, "dielectric_response": {"method": "Perturbation theory in r²SCAN+rVV10 by our DFT code, on one shifted k-point, with the ions' part from the harmonic modes at Γ. One soft mode can dominate that part in a cell.", "known_error": "These weren't checked against measurements, and defect levels in a quenched cell's gap can inflate them. In 99 chalcogenide cells the electronic constant was a median 6% above that of a method in VASP, and the static one 9%.", "electronic_dielectric_constant": 5.98, "static_dielectric_constant": 8.41, "mean_born_charges_e": {"As": 1.67, "S": -1.27}}, "run_times": ["r²SCAN+rVV10 relaxation, perturbation theory with a field and Allen–Feldman sums in our DFT code (102 atoms): 712 s on 16 vCPUs (AMD EPYC)."]}